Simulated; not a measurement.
{"formula": "Ag5TeSe4", "space_group": "P-1", "property": "plasma frequency and Fermi velocity", "method": {"name": "r²SCAN", "program": "The DFT code and BoltzTraP2 26.3.1", "known_error": "In our tests on 28 metals, its plasma frequencies missed the measured ones by 13% in the median and were mostly too high, most of all in the magnets Fe and FeSn, at 1.7 and 2.6 times the measured."}, "notes": ["BoltzTraP2 interpolated the bands from 3588 irreducible k-points. The sums over the Fermi surface are at 300 K, without spin–orbit coupling. The plasma frequency is Drude's, unscreened. All electrons are taken to have one mean free path λ, which isn't calculated. Correlations that make electrons heavier are left out."], "caution": "The crystal's structure or ground state is in some doubt; see the notes after the results.", "structure": {"cell": {"a": 4.468, "b": 6.684, "c": 8.197, "alpha": 76.31, "beta": 85.57, "gamma": 90.06}, "sites": [["Ag", "1a", 0, 0, 0], ["Ag", "2i", 0.1362, 0.7646, 0.393], ["Ag", "2i", 0.4158, 0.3757, 0.3776], ["Te", "1c", 0, 0.5, 0], ["Se", "2i", 0.0706, 0.8174, 0.6944], ["Se", "2i", 0.4131, 0.7332, 0.1171]], "relaxed_in": "r²SCAN", "starting_structure": "a calculated one from the Alexandria database"}, "values": {"plasma_frequency_eV": 1.59, "rms_fermi_velocity_1e5_m_per_s": 4.47, "resistivity_times_mean_free_path_1e-16_ohm_m2": 91.8, "lowest_plasma_frequency_eV": 0.62, "highest_plasma_frequency_eV": 2.51, "resistivity_times_mean_free_path_along_best_axis_1e-16_ohm_m2": 37.4, "resistivity_times_mean_free_path_along_worst_axis_1e-16_ohm_m2": 504}, "ground_state": {"method": "r²SCAN", "program": "dft", "energy_above_hull_meV_per_atom": 104, "magnetic_order": "none"}, "notes_on_the_results": {"notes": ["The plasma frequency is 2.51 eV at 4° from the normal to the bc plane, 0.94 along [011] and 0.62 at 12° from [01−1], with a root mean square of 1.59. On their own k-mesh, these sums have 0.11 states per eV and atom at the Fermi level.", "The resistivity times λ is 37.4 × 10⁻¹⁶ Ω m² along a, 251 at 3° from [011] and 504 at 14° from [01−1], with a harmonic mean of 91.8.", "The remaining notes are on the crystal's structure and ground state.", "Started from a learned potential's guess instead, DFT relaxes the crystal into another form, with space group P-1 and 24.97 Å³ per atom, which is 18 meV per atom lower, and which the energy above the hull doesn't count."]}, "run_times": {"this_property": ["r²SCAN single point with band energies, 11 runs (10 atoms, 200 k-points): from 13 s (bands at 176 k-points) to 66 s (bands at 897 k-points) on 16 vCPUs, summing to 7.5 min.", "BoltzTraP2, band interpolation and Boltzmann transport, 3 runs (10 atoms, 2 bands): from 2 s (176 irreducible k-points) to 6 s (1,288 irreducible k-points) on 4 vCPUs (AMD EPYC), summing to 11 s.", "BoltzTraP2, band interpolation and Boltzmann transport (10 atoms, 2 bands, 3,588 irreducible k-points): 20 s on 32 vCPUs (AMD EPYC).", "Together these used 2.2 vCPU-hours."]}}